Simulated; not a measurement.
{"formula": "La2RuAu3Al4", "space_group": "P-4m2", "property": "electric field gradients and quadrupole couplings", "method": {"name": "r²SCAN", "program": "dft", "known_error": "These runs use's own PAW data, which differ from the ground state's."}, "notes": ["The gradients are for atoms at rest. Vzz is the tensor's principal value of largest size. A coupling is the size of eQVzz/h, for the isotope's tabulated quadrupole moment Q (Stone, IAEA, INDC(NDS)-0833, 2021). A site's number counts its element's sites in the structure's order.", "Spin–orbit coupling is left out, which can move the gradients at and beside Au. In our tests it moved some heavy elements' by next to nothing, and Bi's in Bi₂Se₃ by over half.", "At La, Ru, Al1, Al2 and Al3, a coarser mesh of k-points may change the gradient by up to a quarter, or by 0.04 × 10²¹ V/m² where it is small."], "caution": "Some of these results are doubtful; see the notes after them.", "structure": {"cell": {"a": 4.357, "c": 10.611}, "sites": [["La", "2g", 0, 0.5, 0.247], ["Ru", "1a", 0, 0, 0], ["Au", "1b", 0.5, 0.5, 0], ["Au", "2g", 0, 0.5, 0.6343], ["Al", "1c", 0.5, 0.5, 0.5], ["Al", "1d", 0, 0, 0.5], ["Al", "2g", 0, 0.5, 0.8776]], "relaxed_in": "r²SCAN", "starting_structure": "a calculated one from the Alexandria database"}, "values": {"sites": {"La": {"Vzz_1e21_V_per_m2": 3.56, "asymmetry": 0.07, "isotope": "139La", "quadrupole_coupling_size_MHz": 17.7, "highest_NQR_line_MHz": 3.8}, "Ru": {"Vzz_1e21_V_per_m2": -0.73, "asymmetry": 0.0, "isotope": "101Ru", "quadrupole_coupling_size_MHz": 8.07, "highest_NQR_line_MHz": 2.42}, "Au1": {"Vzz_1e21_V_per_m2": 8.35, "asymmetry": 0.0, "Vzz_axis": "along c", "isotope": "197Au", "quadrupole_coupling_size_MHz": 110, "highest_NQR_line_MHz": 55.2}, "Au2": {"Vzz_1e21_V_per_m2": -4.53, "asymmetry": 0.95, "Vzz_axis": "at right angles to c", "isotope": "197Au", "quadrupole_coupling_size_MHz": 60.0, "highest_NQR_line_MHz": 34.2}, "Al1": {"Vzz_1e21_V_per_m2": -0.83, "asymmetry": 0.0, "isotope": "27Al", "quadrupole_coupling_size_MHz": 2.95, "highest_NQR_line_MHz": 0.886}, "Al2": {"Vzz_1e21_V_per_m2": -0.77, "asymmetry": 0.0, "isotope": "27Al", "quadrupole_coupling_size_MHz": 2.74, "highest_NQR_line_MHz": 0.822}, "Al3": {"Vzz_1e21_V_per_m2": 0.83, "asymmetry": 0.38, "isotope": "27Al", "quadrupole_coupling_size_MHz": 2.95, "highest_NQR_line_MHz": 0.861}}}, "ground_state": {"method": "r²SCAN", "program": "dft", "energy_above_hull_meV_per_atom": 65, "magnetic_order": "none"}, "notes_on_the_results": {"notes": ["At Au2, a coarser mesh of k-points changes the gradient by 7%.", "By Löwdin's projections in the DFT code, Au1's d orbitals hold 9.51 electrons, and dxy + dx²−y² − (dxz + dyz)/2 − dz² is −0.04, with z along the axis of Vzz; Au2's d orbitals hold 9.52 electrons, and dxy + dx²−y² − (dxz + dyz)/2 − dz² is 0.00, with z along the axis of Vzz. These counts move charge from anions to cations, so they compare only between sites with like neighbours, and to about 0.03 electron. A positive imbalance makes Vzz more positive, but uneven p orbitals, which aren't counted, often outweigh it.", "The gradient at Au1 and Au2 is less sure than the known error says. Those of linear gold(I) were 11 to 38% too small, and those of square-planar gold(III) up to 1.9 mm/s off, most of all where the measured one is near zero.", "Where the asymmetry is near 1, Vzz's sign and axis say little."]}, "run_times": {"this_property": ["r²SCAN single point with electric field gradients (10 atoms, 1,960 k-points): 2.2 min on 4 vCPUs (Intel Xeon).", "r²SCAN single point with electric field gradients on a coarser k-mesh as a check (10 atoms, 968 k-points): 61 s on 4 vCPUs (Intel Xeon).", "r²SCAN single point (10 atoms, 432 k-points): 28 s on 4 vCPUs (AMD EPYC).", "Together these used 15 vCPU-minutes."]}}